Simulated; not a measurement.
{"formula": "Ca3Pd2Sn3", "space_group": "C2/m", "property": "orbital make-up of the electronic states", "method": {"name": "r²SCAN, with Löwdin's projections of the states", "program": "our DFT code", "known_error": "In our tests on 61 crystals, our DFT code and VASP agreed within 0.05 eV on a centre and 1 point on a share nine times in ten, but another choice of orbitals often changes a share by 10 to 60% of itself, and typically moves a centre by 0.1 eV, or by 0.3 for an early metal's d and 0.7 for a metal's p."}, "notes": ["Our DFT code projects the states on free atoms' orbitals, made orthogonal by Löwdin's method, and our own script averages over energy, so counts and shares are approximate.", "A shell's centre is the mean energy of the middle 80% of its filled states, over all its element's atoms, and its marks are the means around their 10% and 90% points. Its count includes its share of the bonds, so a formally empty shell has one too.", "Energies are from the Fermi level, and states are counted down to −12 eV, or −17 for Sn 5s and Sn 5p. A shell may have gaps between its marks, so its centre is a mean and needn't be a level. Weight in a distant band can pull a mark far out, and the centre too.", "Densities of states are of both spins, and are converged to about 5%, except beside narrow peaks and in dips. Those at the Fermi level are averaged over about 0.1 eV, so beside a steep edge they take in its tail.", "The rest of the states lies in shells that aren't named, such as most elements' outer s, or in no orbital, as between the atoms. Most metals' empty p shells aren't projected on, so their neighbours' counts and shares take in part of that weight.", "The empty d shell of Ca is projected on for the shares, and not for the counts.", "The d shell of Ca is wide enough to take in part of the neighbours' states, so its weight at the Fermi level can be too high.", "These states are calculated without spin–orbit coupling, which would split Sn 5p."], "structure": {"cell": {"a": 16.61, "b": 4.65, "c": 5.276, "beta": 101.28}, "sites": [["Ca", "2a", 0, 0, 0], ["Ca", "4i", 0.1553, 0, 0.5821], ["Pd", "4i", 0.2175, 0, 0.1085], ["Sn", "2d", 0, 0.5, 0.5], ["Sn", "4i", 0.3612, 0, 0.9169]], "relaxed_in": "r²SCAN", "starting_structure": "a calculated one from the Alexandria database"}, "values": {"filled_shells": {"Pd 4d": {"electrons_per_atom": 9.5, "centre_eV": -3.33, "lower_mark_eV": -4.4, "upper_mark_eV": -2.2}, "Sn 5s": {"electrons_per_atom": 1.6, "centre_eV": -7.26, "lower_mark_eV": -8.7, "upper_mark_eV": -2.7}, "Sn 5p": {"electrons_per_atom": 3.3, "centre_eV": -2.26, "lower_mark_eV": -4.8, "upper_mark_eV": -0.5}}, "states_at_the_fermi_level_per_eV_per_atom": 0.44, "mean_states_per_eV_per_atom_in_ranges_from_the_fermi_level": {"−1.5 to 0 eV": 0.45, "−0.3 to 0 eV": 0.4, "0 to 0.3 eV": 0.36, "0 to 1.5 eV": 0.4}, "shares_at_the_fermi_level_percent": {"Sn 5p": 50, "Ca 3d": 21, "Pd 4d": 14, "Sn 5s": 5, "the rest": 10}, "states_at_the_fermi_level_per_eV_per_atom_of_its_element": {"Ca 3d": 0.24, "Pd 4d": 0.25, "Sn 5s": 0.057, "Sn 5p": 0.57}}, "ground_state": {"method": "r²SCAN", "program": "our DFT code", "energy_above_hull_meV_per_atom": 78, "magnetic_order": "none"}, "notes_on_the_results": {"notes": ["Within 1.5 eV of the Fermi level the density of states, per eV and atom and averaged over about 0.1 eV, is highest (0.58) at the upper end of that range. Within 1.5 eV of the Fermi level it is lowest (0.27) at +0.55 eV."]}, "run_times": {"this_property": ["Our DFT code, r²SCAN single point with density of states, 2 runs (8 atoms, 448 k-points, 2,925-point k-mesh for the density of states): 56 to 78 s each on 16 vCPUs.", "Of these, the runs added for the analysis of the shells (methods run: r²SCAN) used 21 vCPU-minutes.", "Of these, the runs added for the analysis of the Fermi level (methods run: r²SCAN) used 15 vCPU-minutes.", "A calculation may also rest on runs that weren't added for it."]}}